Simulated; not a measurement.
{"formula": "LaSeF", "space_group": "P6_3/mmc", "property": "point defect", "of": {"defect": "F vacancy"}, "method": {"name": "DD-RSH-CAM supercell at one k-point, with the atoms held where r²SCAN left them after a search in PBEsol, and corrected for its size", "program": "VASP 6.6.1, with our DFT code for the band gap and the permittivities, and pydefect 0.10.1 for the correction", "known_error": "Seven anion vacancies' levels were 0.2 eV from measured ones on average."}, "notes": ["Charges from +1 to −1 were calculated, in a supercell of 48 atoms whose images lie 11.0 Å apart. There, at one mean-value k-point, away from Γ, VASP relaxed five defect structures with PBEsol, and then, with r²SCAN, the best at each charge that the defect held. A relaxation stops, often at its first step in the second functional, once it is predicted to gain under 4 meV more in the first or 8 meV in the second, and that gain is counted. One that runs out of steps may have up to 50 meV left. The size correction (after Kumagai and Oba) uses a static permittivity of 18 to 21 by axis.", "In our tests on seven alkali halides, DD-RSH-CAM's gap was within 0.45 eV of the measured one in five, and 0.8 and 1.3 eV too wide in the two fluorides. So this gap may be too wide, and levels may lie nearer one edge or both than is given.", "The remaining notes are on the crystal's structure and ground state.", "The gap in r²SCAN is typically 20 to 30% too narrow, by our tests."], "caution": "Some of these results are doubtful; see the notes after them.", "structure": {"cell": {"a": 4.223, "c": 8.247}, "sites": [["La", "2c", "1/3", "2/3", 0.25], ["Se", "2a", 0, 0, 0], ["F", "2d", "1/3", "2/3", 0.75]], "relaxed_in": "r²SCAN", "starting_structure": "a calculated one from the Materials Project"}, "values": {"host_band_gap_eV": 3.06, "stable_charges": [1, 0], "transition_levels": [{"charges": "+1/0", "above_valence_band_eV": 2.94, "below_conduction_band_eV": 0.12}]}, "ground_state": {"method": "r²SCAN", "program": "our DFT code", "energy_above_hull_meV_per_atom": 0, "magnetic_order": "none"}, "notes_on_the_results": {"notes": ["VASP then ran DD-RSH-CAM on three of the defect's structures and on the perfect cell, with the atoms held. Those are the states that were stable in r²SCAN or might become so, and the hybrid hasn't tested any other charge. The valence-band top is the perfect cell's highest level, moved by r²SCAN's step from its k-point to the true top, and the gap of 3.1 eV is DD-RSH-CAM's by our DFT code. DD-RSH-CAM's share of exact exchange falls from 100% at short range to 17% at long range, which is the inverse of the crystal's electronic permittivity, and is half way between at 0.4 Å.", "As the Fermi level rises through the gap, the defect's charge goes from +1 to 0. (+1/0) lies 2.94 eV above the valence-band top and 0.12 eV below the conduction-band bottom. No negative state was found to be stable in the gap.", "Counting from the valence-band top, the study from r²SCAN's energies, in HSE06's gap of 2.6 eV, has (+1/0) at 2.52 eV. That puts (+1/0) 0.10 eV below HSE06's conduction-band bottom.", "At a charge of +1, its 3 nearest La (at first 2.44 Å away) move about 0.15 Å outwards. At a charge of 0, with one unpaired electron and 87% of the atoms' spin on three La, its 3 nearest La (at first 2.44 Å away) move about 0.05 Å outwards.", "Much of the conduction-band bottom lies on La, whose 4f levels r²SCAN misplaces, so the defect's levels are less sure than usual.", "The remaining notes are on the crystal's structure and ground state.", "Only estimates put some other structures of this formula higher, so one may still be lower. They rest partly on a stored DFT result in our DFT code's r²SCAN+D4, shifted by a fit to the scale of our DFT code's r²SCAN, and partly on structures that a learned potential relaxed, and DFT didn't."]}, "run_times": {"this_property": ["Our DFT code, r²SCAN DFPT permittivity and Born charges with their ground state (6 atoms, 196 k-points, further k-points of its own for the field's response): 30 s on 4 vCPUs (AMD EPYC).", "Our DFT code, RPA@r²SCAN dielectric matrix at one q-point with its ground state (6 atoms, 4 k-points, 1,143 empty bands, 150 eV screening cutoff): 8 s on 16 vCPUs (AMD EPYC).", "Our DFT code, DD-RSH-CAM single point (6 atoms, 108 k-points): 21 s on 16 vCPUs (AMD EPYC).", "Our DFT code, r²SCAN single point (6 atoms, 108 k-points): 6 s on 4 vCPUs (AMD EPYC).", "Our DFT code, HSE06 single point (6 atoms, 108 k-points): 20 s on 16 vCPUs (AMD EPYC).", "Our DFT code, r²SCAN single point with band energies (6 atoms, 196 k-points, bands at 4 k-points): 6 s on 4 vCPUs (AMD EPYC).", "Our DFT code, r²SCAN DFPT Γ-point phonons, permittivity and Born charges with their ground state (6 atoms, 196 k-points, further k-points of its own for the field's response): 24 s on 16 vCPUs (AMD EPYC).", "pydefect, finite-size charge corrections, 8 runs: 2 to 3 s each on 4 vCPUs, summing to 18 s.", "Its runs, timed or not, include those on the perfect crystal, and the semilocal search for the defect's structures."]}}